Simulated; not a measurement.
{"formula": "Mo4Co2C", "space_group": "Fd-3m", "property": "shifts of the vibrations at Γ with pressure", "method": {"name": "harmonic modes at Γ, from force constants by displacements in r²SCAN, in cells with 2% less and more volume, with the shape and atoms relaxed, in the same magnetic order", "program": "The DFT code, with our own scripts for the modes and their slopes", "known_error": "In our only test on a metal, Sb, the slope was nearly twice the measured one, while in 14 insulators without moments, half of 62 measured slopes, all under 10 cm⁻¹ per GPa, were met within 0.4."}, "notes": ["A Grüneisen parameter is −d ln ν/d ln V, and a slope is that times the frequency over the bulk modulus, both at zero pressure and 0 K.", "In our tests, two codes' Grüneisen parameters differed by up to 0.15 for lines above 170 cm⁻¹, and mostly by up to 0.4 for those from 90 to 150, and none under 90 was compared. For a line near 90 cm⁻¹ that pressure softens fast, they were −5.9 and −4.4.", "In our tests on 20 non-magnetic metals in r²SCAN, 1.5 times the k-points along each axis changed the highest line's Grüneisen parameter by 3% or less in 18, and by 10 and 14% in the other two.", "The k-points can move a metal's low modes far: in our tests a denser mesh raised one by half in one metal, and made a large imaginary one real in another.", "The remaining notes are on the crystal's structure and ground state.", "r²SCAN puts the magnetic metals Cr, Fe and Co too low in energy beside many of their compounds, so one that has been made can seem unstable, most of all where that element is among its competing phases.", "r²SCAN can give a metal moments that are too large, or that the real one lacks, and can choose the wrong order."], "caution": "Some of these results are doubtful; see the notes after them.", "values": {"highest_mode_slope_cm-1_per_GPa": 3.7, "highest_mode_gruneisen_parameter": 1.6, "least_gruneisen_parameter_of_modes_from_50_cm-1": 1.0, "modes": [{"frequency_cm-1": 109, "symmetry": "T1u", "allowed_in": "infrared", "gruneisen_parameter": 3.3, "slope_cm-1_per_GPa": 1.3, "kinetic_energy_and_motion": "Mo 95%"}, {"frequency_cm-1": 120, "symmetry": "Eu", "allowed_in": "neither Raman nor infrared", "gruneisen_parameter": 1.1, "slope_cm-1_per_GPa": 0.5, "kinetic_energy_and_motion": "Mo 95%"}, {"frequency_cm-1": 120, "symmetry": "T2u", "allowed_in": "neither Raman nor infrared", "gruneisen_parameter": 2.1, "slope_cm-1_per_GPa": 0.9, "kinetic_energy_and_motion": "Mo 58%, Co 42%"}, {"frequency_cm-1": 128, "symmetry": "A2u", "allowed_in": "neither Raman nor infrared", "gruneisen_parameter": 3.1, "slope_cm-1_per_GPa": 1.4, "kinetic_energy_and_motion": "Mo 97%"}, {"frequency_cm-1": 130, "symmetry": "Eu", "allowed_in": "neither Raman nor infrared", "gruneisen_parameter": 1.6, "slope_cm-1_per_GPa": 0.7, "kinetic_energy_and_motion": "Mo 66%, Co 33%"}, {"frequency_cm-1": 133, "symmetry": "T1u", "allowed_in": "infrared", "gruneisen_parameter": 1.8, "slope_cm-1_per_GPa": 0.8, "kinetic_energy_and_motion": "Mo 64%, Co 34%"}, {"frequency_cm-1": 144, "symmetry": "T2g", "allowed_in": "Raman", "gruneisen_parameter": 1.8, "slope_cm-1_per_GPa": 0.9, "kinetic_energy_and_motion": "Mo 95%"}, {"frequency_cm-1": 148, "symmetry": "T2u", "allowed_in": "neither Raman nor infrared", "gruneisen_parameter": 1.7, "slope_cm-1_per_GPa": 0.9, "kinetic_energy_and_motion": "Mo 87%"}, {"frequency_cm-1": 149, "symmetry": "T2g", "allowed_in": "Raman", "gruneisen_parameter": 1.6, "slope_cm-1_per_GPa": 0.8, "kinetic_energy_and_motion": "Mo 61%, Co 39%"}, {"frequency_cm-1": 154, "symmetry": "Eg", "allowed_in": "Raman", "gruneisen_parameter": 1.6, "slope_cm-1_per_GPa": 0.9, "kinetic_energy_and_motion": "Mo 98%"}, {"frequency_cm-1": 158, "symmetry": "T1g", "allowed_in": "neither Raman nor infrared", "gruneisen_parameter": 1.5, "slope_cm-1_per_GPa": 0.8, "kinetic_energy_and_motion": "Mo 90%"}, {"frequency_cm-1": 162, "symmetry": "T1u", "allowed_in": "infrared", "gruneisen_parameter": 1.0, "slope_cm-1_per_GPa": 0.6, "kinetic_energy_and_motion": "Mo 70%, Co 27%"}, {"frequency_cm-1": 171, "symmetry": "A1g", "allowed_in": "Raman", "gruneisen_parameter": 2.45, "slope_cm-1_per_GPa": 1.5, "kinetic_energy_and_motion": "Mo 99%"}, {"frequency_cm-1": 191, "symmetry": "T1g", "allowed_in": "neither Raman nor infrared", "gruneisen_parameter": 2.56, "slope_cm-1_per_GPa": 1.7, "kinetic_energy_and_motion": "Mo 91%"}, {"frequency_cm-1": 204, "symmetry": "T1u", "allowed_in": "infrared", "gruneisen_parameter": 2.22, "slope_cm-1_per_GPa": 1.6, "kinetic_energy_and_motion": "Mo 88%"}, {"frequency_cm-1": 214, "symmetry": "T2u", "allowed_in": "neither Raman nor infrared", "gruneisen_parameter": 1.2, "slope_cm-1_per_GPa": 0.9, "kinetic_energy_and_motion": "Mo 89%"}, {"frequency_cm-1": 220, "symmetry": "T1g", "allowed_in": "neither Raman nor infrared", "gruneisen_parameter": 2.13, "slope_cm-1_per_GPa": 1.6, "kinetic_energy_and_motion": "Co 82%, Mo 18%"}, {"frequency_cm-1": 222, "symmetry": "T2g", "allowed_in": "Raman", "gruneisen_parameter": 2.21, "slope_cm-1_per_GPa": 1.7, "kinetic_energy_and_motion": "Co 60%, Mo 40%"}, {"frequency_cm-1": 227, "symmetry": "T1u", "allowed_in": "infrared", "gruneisen_parameter": 1.77, "slope_cm-1_per_GPa": 1.4, "kinetic_energy_and_motion": "Co 61%, Mo 39%"}, {"frequency_cm-1": 234, "symmetry": "A2u", "allowed_in": "neither Raman nor infrared", "gruneisen_parameter": 1.13, "slope_cm-1_per_GPa": 0.9, "kinetic_energy_and_motion": "Co 82%, Mo 18%"}, {"frequency_cm-1": 240, "symmetry": "T2u", "allowed_in": "neither Raman nor infrared", "gruneisen_parameter": 2.39, "slope_cm-1_per_GPa": 2.0, "kinetic_energy_and_motion": "Mo 56%, Co 44%"}, {"frequency_cm-1": 248, "symmetry": "Eg", "allowed_in": "Raman", "gruneisen_parameter": 1.75, "slope_cm-1_per_GPa": 1.5, "kinetic_energy_and_motion": "Co 98%"}, {"frequency_cm-1": 260, "symmetry": "T2g", "allowed_in": "Raman", "gruneisen_parameter": 1.55, "slope_cm-1_per_GPa": 1.4, "kinetic_energy_and_motion": "Co 90%"}, {"frequency_cm-1": 262, "symmetry": "Eu", "allowed_in": "neither Raman nor infrared", "gruneisen_parameter": 2.2, "slope_cm-1_per_GPa": 2.0, "kinetic_energy_and_motion": "Co 62%, Mo 38%"}, {"frequency_cm-1": 266, "symmetry": "T2g", "allowed_in": "Raman", "gruneisen_parameter": 2.08, "slope_cm-1_per_GPa": 1.9, "kinetic_energy_and_motion": "Mo 94%"}, {"frequency_cm-1": 275, "symmetry": "A1g", "allowed_in": "Raman", "gruneisen_parameter": 1.4, "slope_cm-1_per_GPa": 1.4, "kinetic_energy_and_motion": "Co 99%"}, {"frequency_cm-1": 284, "symmetry": "A2u", "allowed_in": "neither Raman nor infrared", "gruneisen_parameter": 2.13, "slope_cm-1_per_GPa": 2.1, "kinetic_energy_and_motion": "Mo 83%, Co 17%"}, {"frequency_cm-1": 296, "symmetry": "T1u", "allowed_in": "infrared", "gruneisen_parameter": 2.07, "slope_cm-1_per_GPa": 2.2, "kinetic_energy_and_motion": "Mo 57%, Co 42%"}, {"frequency_cm-1": 589, "symmetry": "T2u", "allowed_in": "neither Raman nor infrared", "gruneisen_parameter": 1.94, "slope_cm-1_per_GPa": 4.0, "kinetic_energy_and_motion": "C 90%; stretches Mo–C"}, {"frequency_cm-1": 598, "symmetry": "T1u", "allowed_in": "infrared", "gruneisen_parameter": 1.85, "slope_cm-1_per_GPa": 3.9, "kinetic_energy_and_motion": "C 90%; stretches Mo–C"}, {"frequency_cm-1": 638, "symmetry": "A2u", "allowed_in": "neither Raman nor infrared", "gruneisen_parameter": 1.55, "slope_cm-1_per_GPa": 3.5, "kinetic_energy_and_motion": "C 98%; stretches Mo–C"}, {"frequency_cm-1": 653, "symmetry": "T1u", "allowed_in": "infrared", "gruneisen_parameter": 1.57, "slope_cm-1_per_GPa": 3.6, "kinetic_energy_and_motion": "C 99%; stretches Mo–C"}, {"frequency_cm-1": 665, "symmetry": "Eu", "allowed_in": "neither Raman nor infrared", "gruneisen_parameter": 1.6, "slope_cm-1_per_GPa": 3.7, "kinetic_energy_and_motion": "C 99%; stretches Mo–C"}], "bulk_modulus_GPa": 284}, "structure": {"origin_choice": 2, "cell": {"a": 11.242}, "sites": [["Mo", "16c", 0, 0, 0], ["Mo", "48f", 0.4353, 0.125, 0.125], ["Co", "32e", 0.2059, 0.2059, 0.2059], ["C", "16d", 0.5, 0.5, 0.5]], "relaxed_in": "r²SCAN", "starting_structure": "a calculated one from the Materials Project"}, "ground_state": {"method": "r²SCAN", "program": "dft", "energy_above_hull_meV_per_atom": 47, "magnetic_order": "ferromagnetic"}, "notes_on_the_results": {"notes": ["If it's really a metal, free electrons largely hide the infrared lines.", "A separate calculation of its harmonic spectrum, by frozen waves, found no imaginary mode at its own wavevectors."]}, "run_times": {"this_property": ["r²SCAN relaxation in a fixed cell, 3 runs (28 atoms, 7×7×7 k-mesh, spin-polarised, 3 steps): 40 to 48 s each on 16 vCPUs (AMD EPYC), summing to 2.2 min.", "r²SCAN finite-difference Γ-point phonons with their ground state, 3 runs (28 atoms, 7×7×7 k-mesh, spin-polarised): 33 to 39 min each on 16 vCPUs (AMD EPYC), summing to 1.8 h.", "Together these used 29 vCPU-hours."]}}